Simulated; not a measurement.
{"formula": "La21Mn8C12Bi7", "space_group": "Fm-3m", "property": "relaxed structure and formation energy", "method": {"name": "r²SCAN", "program": "dft", "known_error": "On magnetic metals in our tests, it missed measured formation enthalpies by 0.08 eV per atom and volumes by 2% on average. Its competing phases and elements may have used any of our builds. Put on one zero, their energies agreed within 0.13 meV per atom in nine of ten, but about one magnetic run in fifty ended in another state."}, "notes": ["A learned potential took the relaxation's first steps, and DFT finished it. No distortion of lower symmetry was looked for, except any that an order of spins or orbitals brings, so the crystal may be unstable against one.", "The values with spin–orbit coupling rest on a further run, with no atom moved and the spins started along c. All the others leave it out.", "The hull is built from a list of measured and predicted phases of these elements, in the same method. Most of those were relaxed by a learned potential and then loosely by DFT, which in a few left the potential's cell as it was.", "In our tests the cohesive energies of 22 transition metals missed by 0.4 eV per atom on average, and a compound carries its elements' errors in proportion.", "Without spin–orbit coupling, which lowers free atoms of Tl, Pb, Bi and Po, the cohesive energy is too high.", "The states at the Fermi level are averaged over about 0.1 eV.", "A label such as La1 counts that element's sites, in the structure's order.", "Our list of phases has no other structure of this formula, so none was compared.", "r²SCAN can give a metal moments that are too large, or that the real one lacks, and can choose the wrong order."], "caution": "Some of these results are doubtful; see the notes after them.", "values": {"formation_energy_eV_per_atom": -0.648, "energy_above_hull_meV_per_atom": 0, "cohesive_energy_eV_per_atom": 5.14, "band_gap_eV": 0.0, "states_at_fermi_level_per_eV_per_atom": 0.35, "unenhanced_sommerfeld_coefficient_mJ_per_K2_per_mol_of_atoms": 0.83, "density_g_per_cm3": 7.01, "volume_Å3_per_atom": 24.5, "magnetic_order": "antiferromagnetic", "kind_of_order_is_decided_in_this_method": true, "net_moment_μB_per_formula_unit": 0.0, "formation_energy_with_spin_orbit_eV_per_atom": -0.64, "band_gap_with_spin_orbit_eV": 0.0, "states_at_fermi_level_with_spin_orbit_per_eV_per_atom": 0.35, "dimensions_of_bonding": 3, "is_polar": false, "nearest_neighbours_Å": {"Mn–C": 2.0, "La–C": 2.56, "La–Bi": 3.46}, "neighbours": {"La1": "6 Bi at 3.46 Å and 8 La at 4.01 Å", "La2": "3 C at 2.71 Å, 3 Mn at 3.10 Å, 3 Bi at 3.47 Å and 7 La (6 at 3.98 and 1 at 4.01 Å)", "La3": "2 C at 2.56 Å (86° apart), 2 Mn at 3.29 Å, 3 Bi (2 at 3.52 and 1 at 4.06 Å) and 9 La (1 at 3.73, 4 at 3.98 and 4 at 4.06 Å)", "Mn": "3 C at 2.00 Å, 3 Mn at 2.66 Å and 6 La (3 at 3.10 and 3 at 3.29 Å)", "C": "2 Mn at 2.00 Å (83° apart) and 4 La (2 at 2.56 and 2 at 2.71 Å) [CMn₂La₄ octahedron, angles 81 to 98°]", "Bi1": "12 La at 4.06 Å [cuboctahedron]", "Bi2": "9 La (1 at 3.46, 4 at 3.47 and 4 at 3.52 Å)"}, "lowest_mixture_of_other_formulas": [{"formula": "La11Mn3C18", "space_group": "R-3", "share_of_atoms": 0.444, "formation_energy_eV_per_atom": -0.378, "structure_is_from": "the Materials Project"}, {"formula": "La2Bi", "space_group": "I4/mmm", "share_of_atoms": 0.417, "formation_energy_eV_per_atom": -0.917, "structure_is_from": "the Materials Project"}, {"formula": "Mn", "share_of_atoms": 0.125}, {"formula": "LaBi", "space_group": "Fm-3m", "share_of_atoms": 0.014, "formation_energy_eV_per_atom": -1.312, "structure_is_from": "the Materials Project"}], "energy_above_that_mixture_meV_per_atom": -79}, "measured": ["Measured at 295 K: a = 16.607 Å (Zaikina et al., Chemistry of Materials, 2011; COD 4000721). The relaxed volume is 2.7% larger. In the measured cell, the relaxed fractional coordinates put every atom within 0.06 Å of its measured place.", "Measured: volume 23.86 Å³/atom (295 K, diffraction)."], "structure": {"cell": {"a": 16.755}, "sites": [["La", "4a", 0, 0, 0], ["La", "32f", 0.1383, 0.1383, 0.1383], ["La", "48i", 0.5, 0.1713, 0.1713], ["Mn", "32f", 0.306, 0.306, 0.306], ["C", "48g", 0.1046, 0.25, 0.25], ["Bi", "4b", 0.5, 0.5, 0.5], ["Bi", "24e", 0.2066, 0, 0]], "relaxed_in": "r²SCAN", "before_relaxation": {"source": "a measured one from the Crystallography Open Database", "space_group": "Fm-3m", "cell": {"a": 16.607}, "sites": [["La", "4a", 0, 0, 0], ["La", "32f", 0.1362, 0.1362, 0.1362], ["La", "48i", 0.5, 0.1706, 0.1706], ["Mn", "32f", 0.3039, 0.3039, 0.3039], ["C", "48g", 0.1065, 0.25, 0.25], ["Bi", "4b", 0.5, 0.5, 0.5], ["Bi", "24e", 0.209, 0, 0]]}}, "notes_on_the_results": {"notes": ["Through its 3 C, La2 shares edges with 3 Mn, and corners with 9 La (La–C–La 98 to 156°). Through its 2 C, La3 shares an edge with 1 La, and corners with 4 La (La–C–La 98°) and 4 Mn. Through its 3 C, Mn shares edges with 3 La, and corners with 6 La and 3 Mn (Mn–C–Mn 83°). That count leaves out Bi.", "The formation energy is relative to double hcp La, antiferromagnetic δ-Mn (lower in r²SCAN than its usual form), graphite and rhombohedral Bi.", "The relaxed crystal is itself among the listed phases, one from the Materials Project, and the Materials Project or the COD lists a sample in its space group.", "In its magnetic order, a distortion shifts atoms by up to 0.09 Å, which is averaged out in the structure that is given."]}, "run_times": {"relaxation_and_ground_state": ["The learned potential PET-OMat, first guess at the structure, which DFT may not use (48 atoms): 8 s on 4 vCPUs (AMD EPYC).", "r²SCAN single point (48 atoms, 2×2×2 k-mesh, spin-polarised): 55 s on 4 vCPUs (AMD EPYC).", "r²SCAN single point, 27 runs (light settings): from 21 s (48 atoms, 4×4×4 k-mesh) to 4.8 min (48 atoms, 4×4×4 k-mesh, spin-polarised) on 16 vCPUs (AMD EPYC), summing to 59 min.", "r²SCAN relaxation, 11 runs (48 atoms): from 64 s (4×4×4 k-mesh, 8 steps) to 20 min (4×4×4 k-mesh, spin-polarised, 12 steps) on 16 vCPUs (AMD EPYC), summing to 67 min.", "r²SCAN single point with band energies (48 atoms, 108 k-points, bands at 32 k-points, spin-polarised): 4.4 min on 16 vCPUs (AMD EPYC).", "r²SCAN single point with density of states (48 atoms, 16 k-points, 128-point k-mesh for the density of states, spin-polarised): 96 s on 16 vCPUs (AMD EPYC).", "r²SCAN+SOC single point with density of states (48 atoms, 16 k-points, 128-point k-mesh for the density of states): 12 min on 16 vCPUs (AMD EPYC).", "Together these used 39 vCPU-hours."]}}